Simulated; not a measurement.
{"series": "The resistance of the Σ5 (001) twist boundary in cubic conductors", "what_changes": "the conductor, and with it any crystal structure and the boundary's lowest form, such as which element lies on its plane", "about": "These values are gathered from the members' own records, and the series may have further members that aren't given here. A pair of members is compared in the methods that have both. The methods disagree on it if two put it in opposite orders, each by more than any stated margin, and it's otherwise too close to tell if one is within that margin. Signs are counted likewise. A percentage is null where the mean size is within the margin. Agreement between methods doesn't show that they're right.", "quantities": [{"quantity": "the specific resistance at 300 K, in fΩ m²", "methods_and_checks": [{"for": ["Cu (fcc)", "Ag (fcc)", "Al (fcc)", "Mo (bcc)", "Nb (bcc)", "Rh (fcc)"], "about": "Landauer transmission from plane-wave DFT, in r²SCAN, PBEsol and LAK (the meta-GGA of Lebeda, Aschebrock and Kümmel), across one flat, ordered boundary that r²SCAN relaxed from potentials' proposals. The resistance leaves out the perfect crystals' ballistic one. This method missed its lab check. As a share of what measured polycrystals show for each boundary crossed, which is itself uncertain by up to twofold, the median resistance of clean coincidence boundaries was about 90% in Al, 20% in Cu and 20% in Ni. Against less certain measurements it was about 50% in Au and 80% in Mo. Aluminium's coherent twin resisted 9 times as much as in its one measurement, in each of two programs. Earlier studies by this method missed too, as real boundaries in bulk metals resisted more than the calculated ones."}, {"for": ["Al3Sc (L12)", "CoSi2 (fluorite)", "HfN (rock salt)", "NiAl (CsCl type)", "NiSi2 (fluorite)", "RhAl (CsCl type)", "RuAl (CsCl type)", "TiC (rock salt)", "TiN (rock salt)", "ZrN (rock salt)"], "about": "Landauer transmission from plane-wave DFT, in r²SCAN, PBEsol and LAK (the meta-GGA of Lebeda, Aschebrock and Kümmel), across one flat, ordered boundary that r²SCAN relaxed from potentials' proposals. The resistance leaves out the perfect crystals' ballistic one. We found no usable measurement of the resistance of a boundary or fault in such a compound. On elemental metals' clean boundaries this method missed its lab check, as in earlier studies, since real polycrystals resisted up to several times as much."}, {"for": ["Au (fcc)", "Ir (fcc)", "Ta (bcc)", "W (bcc)"], "about": "Landauer transmission from plane-wave DFT, in r²SCAN, PBEsol, LAK (the meta-GGA of Lebeda, Aschebrock and Kümmel) and PBEsol+SOC (with spin–orbit coupling), across one flat, ordered boundary that r²SCAN relaxed from potentials' proposals. The resistance leaves out the perfect crystals' ballistic one. This method missed its lab check. As a share of what measured polycrystals show for each boundary crossed, which is itself uncertain by up to twofold, the median resistance of clean coincidence boundaries was about 90% in Al, 20% in Cu and 20% in Ni. Against less certain measurements it was about 50% in Au and 80% in Mo. Aluminium's coherent twin resisted 9 times as much as in its one measurement, in each of two programs. Earlier studies by this method missed too, as real boundaries in bulk metals resisted more than the calculated ones."}, {"for": ["Co (fcc)", "Ni (fcc)"], "about": "The resistance leaves out the perfect crystals' ballistic one. In a magnet each spin's resistance is found alone, and the two are combined in parallel. This method missed its lab check. As a share of what measured polycrystals show for each boundary crossed, which is itself uncertain by up to twofold, the median resistance of clean coincidence boundaries was about 90% in Al, 20% in Cu and 20% in Ni. Against less certain measurements it was about 50% in Au and 80% in Mo. Aluminium's coherent twin resisted 9 times as much as in its one measurement, in each of two programs. Earlier studies by this method missed too, as real boundaries in bulk metals resisted more than the calculated ones."}, {"for": ["CoAl (CsCl type)"], "about": "The resistance leaves out the perfect crystals' ballistic one. We found no usable measurement of the resistance of a boundary or fault in such a compound. On elemental metals' clean boundaries this method missed its lab check, as in earlier studies, since real polycrystals resisted up to several times as much."}, {"for": ["IrAl (CsCl type)", "TaC (rock salt)"], "about": "Landauer transmission from plane-wave DFT, in r²SCAN, PBEsol, LAK (the meta-GGA of Lebeda, Aschebrock and Kümmel) and PBEsol+SOC (with spin–orbit coupling), across one flat, ordered boundary that r²SCAN relaxed from potentials' proposals. The resistance leaves out the perfect crystals' ballistic one. We found no usable measurement of the resistance of a boundary or fault in such a compound. On elemental metals' clean boundaries this method missed its lab check, as in earlier studies, since real polycrystals resisted up to several times as much."}, {"for": ["Pd (fcc)", "V (bcc)"], "about": "The resistance leaves out the perfect crystals' ballistic one. This method missed its lab check. As a share of what measured polycrystals show for each boundary crossed, which is itself uncertain by up to twofold, the median resistance of clean coincidence boundaries was about 90% in Al, 20% in Cu and 20% in Ni. Against less certain measurements it was about 50% in Au and 80% in Mo. Aluminium's coherent twin resisted 9 times as much as in its one measurement, in each of two programs. Earlier studies by this method missed too, as real boundaries in bulk metals resisted more than the calculated ones."}, {"for": ["Pt (fcc)"], "about": "The resistance leaves out the perfect crystals' ballistic one. This method missed its lab check. As a share of what measured polycrystals show for each boundary crossed, which is itself uncertain by up to twofold, the median resistance of clean coincidence boundaries was about 90% in Al, 20% in Cu and 20% in Ni. Against less certain measurements it was about 50% in Au and 80% in Mo. Aluminium's coherent twin resisted 9 times as much as in its one measurement, in each of two programs. Earlier studies by this method missed too, as real boundaries in bulk metals resisted more than the calculated ones."}], "members": [{"member": "Cu (fcc)", "r²SCAN": 0.158, "PBEsol": 0.16, "LAK": 0.156}, {"member": "Ag (fcc)", "r²SCAN": 0.195, "PBEsol": 0.204, "LAK": 0.184}, {"member": "Al (fcc)", "r²SCAN": 0.282, "PBEsol": 0.223, "LAK": 0.303}, {"member": "Al3Sc (L12)", "r²SCAN": 1.8, "PBEsol": 1.74, "LAK": 1.83}, {"member": "Au (fcc)", "r²SCAN": 0.26, "PBEsol": 0.267, "LAK": 0.247, "PBEsol+SOC": 0.277}, {"member": "Co (fcc)"}, {"member": "CoAl (CsCl type)"}, {"member": "CoSi2 (fluorite)", "note": "Few or none of the search's random starts led straight to this form, so a lower one may well exist.", "r²SCAN": 1.97, "PBEsol": 1.89, "LAK": 2.04}, {"member": "HfN (rock salt)", "note": "In the transmission's longer slab r²SCAN leaves a force of 0.14 eV/Å on a relaxed atom.", "r²SCAN": 1.31, "PBEsol": 1.29, "LAK": 1.32}, {"member": "Ir (fcc)", "r²SCAN": 0.603, "PBEsol": 0.599, "LAK": 0.624, "PBEsol+SOC": 0.612}, {"member": "IrAl (CsCl type)", "note": "Few or none of the search's random starts led straight to this form, so a lower one may well exist. In the transmission's longer slab r²SCAN leaves a force of 0.13 eV/Å on a relaxed atom.", "r²SCAN": 14.7, "PBEsol": 12.4, "LAK": 18.2, "PBEsol+SOC": 9.81}, {"member": "Mo (bcc)", "note": "In the transmission's longer slab r²SCAN leaves a force of 0.11 eV/Å on a relaxed atom.", "r²SCAN": 1.12, "PBEsol": 1.07, "LAK": 1.19}, {"member": "Nb (bcc)", "r²SCAN": 0.69, "PBEsol": 0.661, "LAK": 0.721}, {"member": "Ni (fcc)"}, {"member": "NiAl (CsCl type)", "r²SCAN": 1.15, "PBEsol": 1.1, "LAK": 1.22}, {"member": "NiSi2 (fluorite)", "note": "Few or none of the search's random starts led straight to this form, so a lower one may well exist. In the transmission's longer slab r²SCAN leaves a force of 0.12 eV/Å on a relaxed atom.", "r²SCAN": 4.17, "PBEsol": 3.49, "LAK": 4.76}, {"member": "Pd (fcc)"}, {"member": "Pt (fcc)"}, {"member": "Rh (fcc)", "r²SCAN": 0.398, "PBEsol": 0.42, "LAK": 0.375}, {"member": "RhAl (CsCl type)", "r²SCAN": 3.51, "PBEsol": 3.37, "LAK": 3.84}, {"member": "RuAl (CsCl type)", "note": "Few or none of the search's random starts led straight to this form, so a lower one may well exist.", "r²SCAN": 2.65, "PBEsol": 2.35, "LAK": 3.01}, {"member": "Ta (bcc)", "r²SCAN": 1.3, "PBEsol": 1.18, "LAK": 1.47, "PBEsol+SOC": 1.19}, {"member": "TaC (rock salt)", "note": "In the transmission's longer slab r²SCAN leaves a force of 0.48 eV/Å on a relaxed atom.", "r²SCAN": 2.26, "PBEsol": 2.14, "LAK": 2.27, "PBEsol+SOC": 2.14}, {"member": "TiC (rock salt)", "r²SCAN": 39.4, "PBEsol": 29.6, "LAK": 44.6}, {"member": "TiN (rock salt)", "note": "In the transmission's longer slab r²SCAN leaves a force of 0.18 eV/Å on a relaxed atom.", "r²SCAN": 1.22, "PBEsol": 1.22, "LAK": 1.21}, {"member": "V (bcc)"}, {"member": "W (bcc)", "note": "In PBEsol+SOC: the program didn't reach its target for the k-points. In the transmission's longer slab r²SCAN leaves a force of 0.12 eV/Å on a relaxed atom.", "r²SCAN": 2.01, "PBEsol": 1.88, "LAK": 2.3, "PBEsol+SOC": 2.25}, {"member": "ZrN (rock salt)", "note": "In the transmission's longer slab r²SCAN leaves a force of 0.13 eV/Å on a relaxed atom.", "r²SCAN": 1.25, "PBEsol": 1.25, "LAK": 1.26}]}]}